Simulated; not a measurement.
{"formula": "C18H16Cl2N2O2", "space_group": "P-1", "property": "effective masses", "method": {"name": "r²SCAN+rVV10 without spin–orbit coupling or phonons, as the bare bands' conductivity masses, averaged over each edge's carriers at 300 K", "program": "The DFT code and BoltzTraP2 26.3.1"}, "notes": ["A carrier's mass is the harmonic mean over directions.", "The distance to the next band is the least at one k-point, among the states within 0.1 eV of the edge.", "A density-of-states mass gives the effective density of states at 300 K, and can lie under the conductivity mass where a band isn't parabolic.", "Values are capped at 50 mₑ. A heavier mass is only rough, and the interpolation's noise can make it far too light.", "Coordinates of k are in the reciprocal axes of the conventional cell.", "The remaining notes are on the crystal's structure and ground state.", "In a crystal of molecules, the gap in r²SCAN+rVV10 was typically 35 to 45% narrower than by G₀W₀ in our tests."], "caution": "Some of these results are doubtful; see the notes after them.", "structure": {"cell": {"a": 5.179, "b": 8.611, "c": 17.731, "alpha": 91.66, "beta": 89.84, "gamma": 92.64}, "sites": [["C", "2i", -0.0069, 0.0059, 0.4388], ["C", "2i", -0.0023, 0.2257, 0.2337], ["C", "2i", 0.0293, 0.8747, 0.829], ["C", "2i", 0.0337, 0.2657, 0.9734], ["C", "2i", 0.0695, 0.7331, 0.4946], ["C", "2i", 0.0926, 0.0957, 0.9672], ["C", "2i", 0.1077, 0.1992, 0.6627], ["C", "2i", 0.1371, 0.9043, 0.4951], ["C", "2i", 0.1423, 0.0183, 0.0457], ["C", "2i", 0.1587, 0.1232, 0.1147], ["C", "2i", 0.1749, 0.0649, 0.6228], ["C", "2i", 0.2157, 0.3246, 0.2403], ["C", "2i", 0.2531, 0.2576, 0.7236], ["C", "2i", 0.3754, 0.2256, 0.1226], ["C", "2i", 0.3918, 0.9889, 0.6461], ["C", "2i", 0.4049, 0.3266, 0.1846], ["C", "2i", 0.4679, 0.1794, 0.7452], ["C", "2i", 0.461, 0.9552, 0.2927], ["H", "2i", 0.0618, 0.7402, 0.353], ["H", "2i", 0.1485, 0.7746, 0.7226], ["H", "2i", 0.1379, 0.0849, 0.4133], ["H", "2i", 0.1996, 0.9524, 0.8322], ["H", "2i", 0.1981, 0.3618, 0.754], ["H", "2i", 0.2124, 0.4824, 0.9754], ["H", "2i", 0.2537, 0.0804, 0.9283], ["H", "2i", 0.2293, 0.5204, 0.491], ["H", "2i", 0.319, 0.954, 0.0408], ["H", "2i", 0.3461, 0.925, 0.4919], ["H", "2i", 0.2945, 0.0153, 0.2743], ["H", "2i", 0.4122, 0.3294, 0.9533], ["H", "2i", 0.4451, 0.8819, 0.6172], ["H", "2i", 0.4512, 0.6811, 0.4862], ["H", "2i", 0.4257, 0.5956, 0.81], ["H", "2i", 0.4743, 0.7736, 0.9202], ["O", "2i", 0.1599, 0.3144, 0.4994], ["O", "2i", 0.186, 0.6921, 0.0095], ["N", "2i", 0.2323, 0.3669, 0.9626], ["N", "2i", 0.2656, 0.6384, 0.4882], ["Cl", "2i", 0.2572, 0.4423, 0.3211], ["Cl", "2i", 0.35, 0.7502, 0.1778]], "relaxed_in": "r²SCAN+rVV10", "starting_structure": "a measured one from the Crystallography Open Database"}, "values": {"electron_mass_mₑ": 2.9, "electron_masses_by_direction_mₑ": {"along a": 1.0, "at 2° from the normal to the ab plane": 30, "at 3° from b": "over 50"}, "electron_density_of_states_mass_mₑ": 5.6, "effective_density_of_conduction_states_at_300_K_per_cm3": 3.3e+20, "conduction_bottom_at": "Γ", "distance_to_the_next_conduction_band_eV": 0.0, "hole_mass_mₑ": 8.2, "hole_masses_by_direction_mₑ": {"along a": 2.8, "at 16° from [011]": "over 50", "at 22° from [01−1]": "over 50"}, "hole_density_of_states_mass_mₑ": 6.9, "effective_density_of_valence_states_at_300_K_per_cm3": 4.5e+20, "valence_top_at": "zone-boundary point k = (0.5, −0.5, 0)", "distance_to_the_next_valence_band_eV": 0.06}, "ground_state": {"method": "r²SCAN+rVV10", "program": "dft", "energy_above_hull_meV_per_atom": 241, "magnetic_order": "none"}, "notes_on_the_results": {"notes": ["Electrons, whose edge lies at Γ: 1.02 mₑ along a, 30.4 at 2° from the normal to the ab plane and 110 at 3° from b, with a harmonic mean of 2.93. Their density-of-states mass, with all bands and valleys, is 5.63 mₑ. At the edge's own wavevector, the next band lies 0.04 eV higher. Among the states within 0.1 eV of the edge, that vertical distance falls to zero.", "Holes, whose edge lies at the zone-boundary point k = (0.5, −0.5, 0): 2.79 mₑ along a, 150 at 16° from [011] and 300 at 22° from [01−1], with a harmonic mean of 8.15. Their density-of-states mass, with all bands and valleys, is 6.85 mₑ. At the edge's own wavevector, the next band lies 0.12 eV lower. Among the states within 0.1 eV of the edge, that vertical distance falls to about 0.06 eV.", "HSE06 puts the conduction bottom at zone-boundary point k = (0, 0.5, 0), so the electrons' masses may differ from these.", "The remaining notes are on the crystal's structure and ground state.", "Its volume ends 6% smaller than in the measured structure from which it began. The calculation leaves out thermal and zero-point expansion."], "on_the_method": {"known_error": "We have no test on crystals of molecules or on bands as narrow as its holes', whose masses depend strongly on the functional, and whose real carriers often hop as small polarons."}}, "run_times": {"this_property": ["r²SCAN+rVV10 single point with band energies, 5 runs (80 atoms, 12 k-points): from 20 s (bands at 42 k-points) to 4.2 min (bands at 320 k-points) on 16 vCPUs (Intel Xeon), summing to 8.4 min.", "BoltzTraP2, band interpolation and Boltzmann transport (80 atoms, 11 bands, 479 irreducible k-points): 5 s on 4 vCPUs (AMD EPYC).", "Together these used 2.2 vCPU-hours."]}}